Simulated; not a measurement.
{"formula": "Na3LiRu2O6", "space_group": "C2/m", "property": "magnetic ground state among collinear orders", "method": {"name": "r²SCAN", "program": "dft", "known_error": "On insulators without a U in our tests, it told rightly whether a magnet has a net moment or is an antiferromagnet in 124 of 135, missed measured ordered moments by 0.4 μB on average, and gave an order to 9 of 22 that really have none. Its competing phases and elements may have used any of our builds. Put on one zero, their energies agreed within 0.13 meV per atom in nine of ten, but about one magnetic run in fifty ended in another state."}, "notes": ["The moments are spins alone, and a site's is that within a sphere whose radius is about 0.4 of its atom's shortest bond. That holds only a third to three quarters of a 4d or 5d ion's spin.", "A label such as O1 counts that element's sites, in the structure's order."], "caution": "Some of these results are doubtful; see the notes after them.", "structure": {"cell": {"a": 5.339, "b": 9.101, "c": 5.534, "beta": 108.8}, "sites": [["Na", "2a", 0, 0, 0], ["Na", "4g", 0, 0.3403, 0], ["Li", "2d", 0, 0.5, 0.5], ["Ru", "4h", 0, 0.1683, 0.5], ["O", "4i", 0.215, 0, 0.7034], ["O", "8j", 0.2416, 0.3223, 0.7045]], "relaxed_in": "r²SCAN", "starting_structure": "a calculated one from the Open Quantum Materials Database"}, "values": {"magnetic_order": "antiferromagnetic", "kind_of_order_is_decided_in_this_method": true, "net_moment_μB_per_formula_unit": 0.0, "site_moments_μB": {"Ru": [1.12, -1.12], "O1": [0.15, -0.15], "O2": [0.16, -0.16, 0.0]}, "list_of_orders_from_another_structure_or_filling": [{"order": "parallel spins", "energy_meV_per_magnetic_atom": 0}, {"order": "spins opposed in none of the Ru–Ru pairs at 2.99 Å, none at 3.07 Å, all at 5.56 Å and all at 5.58 Å", "energy_meV_per_magnetic_atom": 0.8}, {"order": "spins opposed in none of the Ru–Ru pairs at 2.99 Å, all at 3.07 Å, all at 5.56 Å and all at 5.58 Å", "energy_meV_per_magnetic_atom": 17.1}, {"order": "spins opposed in none of the Ru–Ru pairs at 2.99 Å, all at 3.07 Å, none at 5.56 Å and none at 5.58 Å", "energy_meV_per_magnetic_atom": 17.8}, {"order": "the ground state's order (spins opposed in half of the Ru–Ru pairs at 2.99 Å, none at 3.07 Å, half at 5.56 Å and none at 5.58 Å)", "energy_meV_per_magnetic_atom": 38}, {"order": "spins opposed in all of the Ru–Ru pairs at 2.99 Å, none at 3.07 Å, none at 5.56 Å and all at 5.58 Å", "energy_meV_per_magnetic_atom": 96}]}, "ground_state": {"method": "r²SCAN", "program": "dft", "energy_above_hull_meV_per_atom": 0}, "notes_on_the_results": {"notes": ["By their coarse meshes of k-points, the list's energies can be several meV off.", "The runs in the list of orders had another structure, spin state or filling of the orbitals than the ground state, so their energies don't measure the coupling of its spins.", "Spins are opposed in 1/3 of the Ru–Ru pairs at 3.06 Å. The spins form (110) layers 1.5 to 2.9 Å apart, two up and two down.", "This is the lowest state found from 14 collinear starts. The list's distances and energies, per Ru, are from rougher runs with fewer k-points, on the structure to which parallel spins first relaxed. With the two compared states relaxed and with the full k-points, this state lies 14.8 meV per Ru below parallel spins. The list leaves out further states, from +31 up. In the list, the states at 0, +0.8 and +38 are metals.", "Parallel spins gain 20 meV per Ru by a distortion that changes the crystal's symmetry, to which an opposed order led, and the comparison allows for that.", "In its magnetic order, a distortion strains the crystal by up to 1.4% and shifts atoms by up to 0.04 Å, which is averaged out in the structure that is given. Before that averaging, Ru has 6 O at 1.96 to 2.08 Å.", "Without a U, the gap in r²SCAN of a compound with moments on an open d shell can be several times too narrow.", "The ground state leaves out spin–orbit coupling, which is strong on Ru, and can change or remove the moments, and with them the order and any gap."]}}